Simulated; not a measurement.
{"formula": "IrAuIn3", "space_group": "P2", "property": "Mössbauer parameters", "of": {"nucleus": "197Au"}, "method": {"name": "r²SCAN", "program": "dft", "known_error": "Those of linear gold(I) were 11 to 38% too small, and those of square-planar gold(III) up to 1.9 mm/s off, most of all where the measured one is near zero."}, "notes": ["Spin–orbit coupling is left out, which can move the gradients at and beside Ir, Au and In. In our tests it moved some heavy elements' by next to nothing, and Bi's in Bi₂Se₃ by over half.", "The line was fitted to shifts from −1.47 to +2.45 mm/s, so one outside that range may be further off."], "values": {"sites": {"Au": {"isomer_shift_mm_per_s": null, "quadrupole_splitting_mm_per_s": -3.15, "Vzz_1e21_V_per_m2": -28.8, "asymmetry": 0.44, "Vzz_axis": "towards a neighbouring Ir"}}}, "structure": {"cell": {"a": 5.173, "b": 5.259, "c": 8.262, "beta": 91.36}, "sites": [["Ir", "2e", 0.2481, 0, 0.2795], ["Au", "2e", 0.379, 0.636, 0.835], ["In", "1a", 0, 0.8951, 0], ["In", "1c", 0.5, 0.1896, 0], ["In", "2e", 0.1337, 0.4906, 0.2778], ["In", "2e", 0.2518, 0.015, 0.6079]], "relaxed_in": "r²SCAN", "starting_structure": "a calculated one from the Alexandria database"}, "ground_state": {"method": "r²SCAN", "program": "dft", "energy_above_hull_meV_per_atom": 106, "magnetic_order": "none"}, "notes_on_the_results": {"notes": ["The parameters are for atoms at rest. Velocities are for the γ ray of 77.3 keV. The splitting has the sign of eQVzz, for the ground level's tabulated quadrupole moment Q of +547 mb (Stone, IAEA, INDC(NDS)-0833, 2021).", "At Au the isomer shift comes out as +3.80 mm/s.", "By Löwdin's projections in the DFT code, Au's d orbitals hold 9.66 electrons, and dxy + dx²−y² − (dxz + dyz)/2 − dz² is +0.01, with z along the axis of Vzz. These counts move charge from anions to cations, so they compare only between sites with like neighbours, and to about 0.03 electron. A positive imbalance makes Vzz more positive, but uneven p orbitals, which aren't counted, often outweigh it.", "The isomer shift is against a source in Pt, from the density at the nucleus by a straight line that is fitted to the measured shifts of 12 sites. It misses those by nearly a fifth of their range, so the shift isn't given as a value."]}, "run_times": {"this_property": ["r²SCAN single point with electric field gradients (10 atoms, 1,694 k-points): 2.1 min on 16 vCPUs (Intel Xeon).", "r²SCAN single point with electric field gradients on a coarser k-mesh as a check (10 atoms, 840 k-points): 4.9 min on 4 vCPUs (Intel Xeon).", "r²SCAN single point (10 atoms, 392 k-points): 27 s on 16 vCPUs (AMD EPYC).", "Together these used 61 vCPU-minutes."]}}